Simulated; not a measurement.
{"subject": "Diffusion of Sc along the coincidence interface of Ir(111) with Ti-terminated TiN(111)", "series": ["Solutes and the host's own atoms diffusing along the coincidence interface of Ir(111) with Ti-terminated TiN(111), in which the moving element changes", "Diffusion of Sc along interfaces of Ir (fcc), in which the liner or cap changes"], "method": "Plane-wave PAW r²SCAN, at a cutoff of 570 eV, with no spin–orbit coupling, zero-point energy, tunnelling or entropy. The periodic cell has 187 sites and one defect, 10.9 Å from its images. Its size is fixed, as are the atoms at its second interface, 13.4 Å away through the Ir and 9.4 Å on the other side. The perfect crystal's cell has 108 sites, and meshes that are about as dense. A learned potential proposed the defect's forms and the hops between them, some of several atoms at once, from 4.5 Å into the Ir, where heights are negative, to 1.0 Å beyond the interface. The guest wasn't tried on the sites of the TiN or inside that, where it may lie lower. An optimiser of ours then relaxed on r²SCAN's forces the forms that might be lowest, and the forms and saddles of the lowest routes, aiming at 0.03 eV/Å, on 4 k-points and with a Gaussian smearing of 0.25 eV. Those runs had no spin. It passed by those of the host's hops that the potential, corrected by the case's DFT results, put about 0.3 eV or more under their route's top. Hops in which atoms pass from site to site in a ring round the cell were left out. Each relaxed hop was traced from end to end, in steps that move no atom by more than about 1 Å, so a short one may have no points but its ends and its top. No frequencies were calculated. Each energy is a single point on 25 k-points, with a search for lower electronic states, extrapolated from a smearing of 0.15 eV. There the program solves a few k-points and interpolates to the rest, and the search's trials take a coarser mesh. The other methods are such single points on r²SCAN's deciding structures, on 25 k-points, scaled to their own volume of Ir: PBEsol (480 eV, lengths × 0.9959) and RPBE (480 eV, lengths × 1.011). Lengths, charges and moments are r²SCAN's. A route is a chain of hops that carries Sc on without end, at least partly along the named direction, and its migration barrier is its highest point over that defect's lowest form. A guest and its vacancy or extra atom travel together, within about half the cell's width, so routes on which they part are left out. Each activation energy counts from the lowest state in its own cell, so where the interface binds the mover it can have a higher one than the crystal and still carry more. An activation energy adds the cost of forming that defect from the lowest state of Sc in the same cell, with the host's atoms taken from or given to the perfect crystal.", "known_errors": "In random cases without a gap, a second search, twice as hard and on another potential, changed the easiest direction's value by 0.03 eV on average (2% of the mean value), and by over 0.1 eV in 4 of 32, and the other direction's by 0.02 eV on average (1% of the mean value), and by over 0.1 eV in 3 of 32. In tests, mostly of metals' grain boundaries, a new search in a cell of about twice the area changed the easiest direction's value by 0.15 eV on average (8% of the mean value), and by over 0.1 eV in 7 of 12, and the other direction's by 0.13 eV on average (6% of the mean value), and by over 0.1 eV in 3 of 11. One ordered boundary or interface at 0 K isn't a real one, which is more disordered and has many routes.", "lab_check": "This sort missed its lab check, of activation energies along wires' interfaces. Differences between liners or caps were off by 0.39 eV, or 128% of their measured size. Real liners and caps are often amorphous, and ours are crystals.", "clean_interface": {"method": "r²SCAN", "surface_cells_of_wire_and_partner": [16, 13], "angle_between_their_shortest_lattice_vectors_deg": 13.9, "wire_strain_percent": 0, "partner_principal_strains_percent": [0.8, 0.8], "wire_thickness_A": 13.4, "partner_thickness_A": 9.4, "wire_atoms_in_a_full_layer": 16, "wire_atoms_added_at_the_interface": 0, "wires_outer_layers": [{"atoms": 16, "spacing_from_the_partners_first_layer_A": 2.2}], "pairs_across_the_interface": {"Ir-N": {"shortest_A": 3.36}, "Ir-Ti": {"shortest_A": 2.41, "within_3.61_A": {"pairs_per_nm2": 46.9, "mean_A": 2.88}}}, "work_of_separation_J_m2": 5.85, "work_of_parting_one_layer_within_the_wire_J_m2": 3.65, "found_by": "learned potentials' searches over translations and the number of the wire's atoms, with the lowest forms relaxed in r²SCAN. The orientation and termination were chosen, and the interface was kept sharp."}, "doubts": ["Some of these results are doubtful; see the notes after them."], "in_the_perfect_crystal": [{"defect": "Sc on a site", "searched": {"PET-MAD": {"starts": 5, "forms": 1}, "r²SCAN": {"forms": 1}}, "forms": [{"form": "A", "Sc": {"neighbours_A": {"Ir": [2.74, 2.74, 2.74, 2.74, 2.74, 2.74, 2.74, 2.74, 2.74, 2.74, 2.74, 2.74]}, "next_atom_beyond_those_A": 3.83, "Voronoi_volume_A3": 14.5, "from_the_nearest_Ir_site_A": 0.0, "Bader_charge_e": 1.6}, "over_the_lowest_form_eV": {"r²SCAN": 0.0}}], "lowest_form_over_the_lowest_state_of_Sc_here_eV": {"r²SCAN": 0.0, "PBEsol": 0.0, "RPBE": 0.0}}, {"defect": "Sc in place of Ir, with one Ir vacancy", "searched": {"PET-MAD": {"starts": 20, "forms": 6, "paths": 14}, "r²SCAN": {"forms": 5, "paths": 2, "further_tops_looked_at": 1}}, "forms": [{"form": "A", "Sc": {"neighbours_A": {"Ir": [2.72, 2.72, 2.72, 2.72, 2.74, 2.74, 2.76, 2.76, 2.76, 2.76, 2.76, 2.8]}, "next_atom_beyond_those_A": 3.79, "Voronoi_volume_A3": 14.6, "from_the_nearest_Ir_site_A": 0.05, "Bader_charge_e": 1.61}, "emptiest_Ir_site_before_it_was_emptied": {"neighbours_A": {"Ir": [2.72, 2.72, 2.72, 2.72, 2.72, 2.72, 2.72, 2.72, 2.72, 2.72, 2.72, 2.72]}, "next_atom_beyond_those_A": 3.84, "Voronoi_volume_A3": 14.2}, "nearest_atom_to_that_site_now_A": 2.63, "Sc_to_that_A": 5.38, "over_the_lowest_form_eV": {"r²SCAN": 0.0}}, {"form": "B", "Sc": {"neighbours_A": {"Ir": [2.74, 2.74, 2.74, 2.74, 2.74, 2.74, 2.74, 2.74, 2.74, 2.74, 2.74, 2.74]}, "next_atom_beyond_those_A": 3.83, "Voronoi_volume_A3": 14.5, "from_the_nearest_Ir_site_A": 0.0, "Bader_charge_e": 1.6}, "emptiest_Ir_site_before_it_was_emptied": {"neighbours_A": {"Ir": [2.72, 2.72, 2.72, 2.72, 2.72, 2.72, 2.72, 2.72, 2.72, 2.72, 2.72, 2.72]}, "next_atom_beyond_those_A": 3.84, "Voronoi_volume_A3": 14.2}, "nearest_atom_to_that_site_now_A": 2.66, "Sc_to_that_A": 7.19, "over_the_lowest_form_eV": {"r²SCAN": 0.09}}, {"form": "C", "Sc": {"neighbours_A": {"Ir": [2.69, 2.69, 2.69, 2.69, 2.73, 2.73, 2.81, 2.81, 2.81, 2.81, 2.88]}, "next_atom_beyond_those_A": 3.66, "Voronoi_volume_A3": 16.2, "from_the_nearest_Ir_site_A": 0.18, "Bader_charge_e": 1.63}, "emptiest_Ir_site_before_it_was_emptied": {"neighbours_A": {"Ir": [2.72, 2.72, 2.72, 2.72, 2.72, 2.72, 2.72, 2.72, 2.72, 2.72, 2.72, 2.72]}, "next_atom_beyond_those_A": 3.84, "Voronoi_volume_A3": 14.2}, "nearest_atom_to_that_site_now_A": 2.54, "Sc_to_that_A": 2.54, "over_the_lowest_form_eV": {"r²SCAN": 0.14}}, {"form": "D", "Sc": {"neighbours_A": {"Ir": [2.73, 2.73, 2.74, 2.74, 2.74, 2.74, 2.74, 2.74, 2.74, 2.74, 2.76, 2.76]}, "next_atom_beyond_those_A": 3.83, "Voronoi_volume_A3": 14.5, "from_the_nearest_Ir_site_A": 0.01, "Bader_charge_e": 1.6}, "emptiest_Ir_site_before_it_was_emptied": {"neighbours_A": {"Ir": [2.72, 2.72, 2.72, 2.72, 2.72, 2.72, 2.72, 2.72, 2.72, 2.72, 2.72, 2.72]}, "next_atom_beyond_those_A": 3.84, "Voronoi_volume_A3": 14.2}, "nearest_atom_to_that_site_now_A": 2.67, "Sc_to_that_A": 4.7, "over_the_lowest_form_eV": {"r²SCAN": 0.23}}], "lowest_form_over_the_lowest_state_of_Sc_here_eV": {"r²SCAN": 1.53, "PBEsol": 1.78, "RPBE": 1.45}, "main_hops": [{"hop": 1, "between_forms": ["C", "C"], "atoms_that_move_A": [["Sc", 2.37]], "Sc_at_the_top": {"neighbours_A": {"Ir": [2.5, 2.51, 2.51, 2.51]}, "next_atom_beyond_those_A": 2.99, "Voronoi_volume_A3": 18.2, "Bader_charge_e": 1.63}, "top_over_its_two_ends_eV": {"r²SCAN": [1.13, 1.13]}, "top_over_the_lowest_form_eV": {"r²SCAN": 1.27}}, {"hop": 2, "between_forms": ["C", "D"], "atoms_that_move_A": [["Ir", 2.63]], "Ir_at_the_top": {"neighbours_A": {"Ir": [2.47, 2.48, 2.5, 2.52, 2.83, 2.93, 2.94, 3.0]}, "next_atom_beyond_those_A": 3.43, "Voronoi_volume_A3": 17.8, "Bader_charge_e": 0.04}, "top_over_its_two_ends_eV": {"r²SCAN": [2.51, 2.43]}, "top_over_the_lowest_form_eV": {"r²SCAN": 2.66}}], "lowest_route_in_any_direction": {"hops_in_a_repeat": 7, "repeat_A": 2.72, "highest_hop": 2, "migration_barrier_eV": {"r²SCAN": 2.66, "PBEsol": 2.76, "RPBE": 2.46}}}, {"defect": "Sc as an interstitial, or on a site beside an interstitial Ir atom", "not_calculated": "The learned potential put this defect's forms, and any routes that it found, over 1 eV above another's."}], "at_the_interface": [{"defect": "Sc on a site", "searched": {"PET-MAD": {"starts": 28, "forms": 12}, "r²SCAN": {"forms": 5}}, "forms": [{"form": "A", "Sc": {"height_A": -3.26, "neighbours_A": {"Ir": [2.72, 2.72, 2.73, 2.73, 2.74, 2.76, 2.76, 2.77, 2.78, 2.8, 2.8, 2.8]}, "next_atom_beyond_those_A": 3.75, "Voronoi_volume_A3": 14.9, "from_the_nearest_Ir_site_A": 0.1, "Bader_charge_e": 1.61}, "over_the_lowest_form_eV": {"r²SCAN": 0.0}}, {"form": "B", "Sc": {"height_A": -3.25, "neighbours_A": {"Ir": [2.72, 2.74, 2.75, 2.75, 2.76, 2.76, 2.78, 2.78, 2.8, 2.8, 2.81, 2.82]}, "next_atom_beyond_those_A": 3.76, "Voronoi_volume_A3": 15.1, "from_the_nearest_Ir_site_A": 0.09, "Bader_charge_e": 1.62}, "over_the_lowest_form_eV": {"r²SCAN": 0.05}}], "lowest_form_over_the_lowest_state_of_Sc_here_eV": {"r²SCAN": 0.0, "PBEsol": 0.0, "RPBE": 0.0}}, {"defect": "Sc in place of Ir, with one Ir vacancy", "searched": {"PET-MAD": {"starts": 292, "forms": 276, "paths": 644}, "r²SCAN": {"forms": 26, "paths": 18, "further_tops_looked_at": 20}}, "forms": [{"form": "A", "Sc": {"height_A": -3.26, "neighbours_A": {"Ir": [2.72, 2.74, 2.75, 2.75, 2.76, 2.77, 2.78, 2.78, 2.79, 2.79, 2.8, 2.82]}, "next_atom_beyond_those_A": 3.7, "Voronoi_volume_A3": 15.0, "from_the_nearest_Ir_site_A": 0.1, "Bader_charge_e": 1.63}, "emptiest_Ir_site_before_it_was_emptied": {"height_A": -3.42, "neighbours_A": {"Ir": [2.68, 2.68, 2.68, 2.69, 2.69, 2.69, 2.72, 2.72, 2.72, 2.74, 2.74, 2.74]}, "next_atom_beyond_those_A": 3.82, "Voronoi_volume_A3": 14.0}, "nearest_atom_to_that_site_now_A": 2.54, "Sc_to_that_A": 5.41, "over_the_lowest_form_eV": {"r²SCAN": 0.0}}, {"form": "B", "Sc": {"height_A": -3.08, "neighbours_A": {"Ir": [2.68, 2.69, 2.69, 2.75, 2.76, 2.77, 2.81, 2.85, 2.9, 2.91, 2.96]}, "next_atom_beyond_those_A": 3.57, "Voronoi_volume_A3": 16.8, "from_the_nearest_Ir_site_A": 0.34, "Bader_charge_e": 1.65}, "emptiest_Ir_site_before_it_was_emptied": {"height_A": -1.22, "neighbours_A": {"Ti": [2.41], "Ir": [2.67, 2.67, 2.67, 2.69, 2.69, 2.7, 2.72, 2.73, 2.74]}, "next_atom_beyond_those_A": 3.47, "Voronoi_volume_A3": 14.5}, "nearest_atom_to_that_site_now_A": 2.15, "Sc_to_that_A": 2.33, "over_the_lowest_form_eV": {"r²SCAN": 0.19}}, {"form": "C", "Sc": {"height_A": -3.31, "neighbours_A": {"Ir": [2.67, 2.71, 2.73, 2.73, 2.74, 2.75, 2.81, 2.82, 2.83, 2.85, 2.9]}, "next_atom_beyond_those_A": 3.43, "Voronoi_volume_A3": 16.4, "from_the_nearest_Ir_site_A": 0.23, "Bader_charge_e": 1.63}, "emptiest_Ir_site_before_it_was_emptied": {"height_A": -3.39, "neighbours_A": {"Ir": [2.67, 2.68, 2.69, 2.7, 2.71, 2.71, 2.72, 2.74, 2.74, 2.74, 2.78, 2.8]}, "next_atom_beyond_those_A": 3.8, "Voronoi_volume_A3": 14.3}, "nearest_atom_to_that_site_now_A": 2.46, "Sc_to_that_A": 2.52, "over_the_lowest_form_eV": {"r²SCAN": 0.46}}, {"form": "D", "Sc": {"height_A": -3.34, "neighbours_A": {"Ir": [2.65, 2.69, 2.71, 2.71, 2.74, 2.75, 2.81, 2.82, 2.84, 2.85, 2.9]}, "next_atom_beyond_those_A": 3.52, "Voronoi_volume_A3": 16.3, "from_the_nearest_Ir_site_A": 0.17, "Bader_charge_e": 1.63}, "emptiest_Ir_site_before_it_was_emptied": {"height_A": -3.38, "neighbours_A": {"Ir": [2.69, 2.7, 2.7, 2.71, 2.71, 2.72, 2.72, 2.72, 2.74, 2.75, 2.75, 2.76]}, "next_atom_beyond_those_A": 3.77, "Voronoi_volume_A3": 14.3}, "nearest_atom_to_that_site_now_A": 2.42, "Sc_to_that_A": 2.58, "over_the_lowest_form_eV": {"r²SCAN": 0.6}}, {"form": "E", "Sc": {"height_A": -3.3, "neighbours_A": {"Ir": [2.64, 2.72, 2.73, 2.74, 2.75, 2.76, 2.81, 2.82, 2.84, 2.86, 2.91]}, "next_atom_beyond_those_A": 3.58, "Voronoi_volume_A3": 16.6, "from_the_nearest_Ir_site_A": 0.22, "Bader_charge_e": 1.63}, "emptiest_Ir_site_before_it_was_emptied": {"height_A": -3.38, "neighbours_A": {"Ir": [2.69, 2.7, 2.7, 2.71, 2.71, 2.72, 2.72, 2.72, 2.74, 2.75, 2.75, 2.76]}, "next_atom_beyond_those_A": 3.77, "Voronoi_volume_A3": 14.3}, "nearest_atom_to_that_site_now_A": 2.53, "Sc_to_that_A": 2.53, "over_the_lowest_form_eV": {"r²SCAN": 0.6}}], "lowest_form_over_the_lowest_state_of_Sc_here_eV": {"r²SCAN": 0.98, "PBEsol": 1.3, "RPBE": 0.95}, "main_hops": [{"hop": 1, "between_forms": ["C", "D"], "atoms_that_move_A": [["Sc", 2.36]], "Sc_at_the_top": {"height_A": -3.36, "neighbours_A": {"Ir": [2.5, 2.51, 2.56, 2.57, 2.84, 2.92, 2.94, 2.95]}, "next_atom_beyond_those_A": 3.53, "Voronoi_volume_A3": 18.1, "Bader_charge_e": 1.63}, "top_over_its_two_ends_eV": {"r²SCAN": [1.06, 0.92]}, "top_over_the_lowest_form_eV": {"r²SCAN": 1.52}}, {"hop": 2, "between_forms": ["one that isn't listed", "one that isn't listed"], "atoms_that_move_A": [["Ir", 2.64]], "Ir_at_the_top": {"height_A": -0.84, "neighbours_A": {"Ti": [2.41, 2.63, 2.7], "Ir": [2.55, 2.62, 2.68]}, "next_atom_beyond_those_A": 3.01, "Voronoi_volume_A3": 17.9, "Bader_charge_e": -0.89}, "top_over_the_lowest_form_eV": {"r²SCAN": 2.58}}, {"hop": 3, "between_forms": ["one that isn't listed", "one that isn't listed"], "atoms_that_move_A": [["Ir", 2.75]], "Ir_at_the_top": {"height_A": -2.3, "neighbours_A": {"Ir": [2.53, 2.54, 2.54, 2.56, 2.74, 2.77, 3.14], "Sc": [2.87]}, "next_atom_beyond_those_A": 3.32, "Voronoi_volume_A3": 17.6, "Bader_charge_e": -0.15}, "top_over_the_lowest_form_eV": {"r²SCAN": 2.64}}, {"hop": 4, "between_forms": ["one that isn't listed", "one that isn't listed"], "atoms_that_move_A": [["Ir", 2.65]], "Ir_at_the_top": {"height_A": -3.3, "neighbours_A": {"Ir": [2.49, 2.5, 2.54, 2.58, 2.69]}, "next_atom_beyond_those_A": 2.97, "Voronoi_volume_A3": 17.9, "Bader_charge_e": -0.01}, "top_over_the_lowest_form_eV": {"r²SCAN": 2.66}}, {"hop": 5, "between_forms": ["B", "E"], "atoms_that_move_A": [["Ir", 2.92]], "Ir_at_the_top": {"height_A": -2.25, "neighbours_A": {"Ir": [2.49, 2.57, 2.58, 2.8, 2.86, 2.94, 2.96], "Sc": [2.51], "Ti": [2.64]}, "next_atom_beyond_those_A": 3.48, "Voronoi_volume_A3": 16.5, "Bader_charge_e": -0.36}, "top_over_its_two_ends_eV": {"r²SCAN": [2.48, 2.07]}, "top_over_the_lowest_form_eV": {"r²SCAN": 2.67}}], "lowest_route_along_[-101]": {"hops_in_a_repeat": 35, "repeat_A": {"[-101]": 5.44, "[1-21]": 9.42}, "highest_hop": 5, "migration_barrier_eV": {"r²SCAN": 2.67, "PBEsol": 2.73, "RPBE": 2.47}}, "lowest_route_along_[1-21]": {"hops_in_a_repeat": 35, "repeat_A": {"[-101]": 5.44, "[1-21]": 9.42}, "highest_hop": 5, "migration_barrier_eV": {"r²SCAN": 2.67, "PBEsol": 2.73, "RPBE": 2.47}}}, {"defect": "Sc as an interstitial, or on a site beside an interstitial Ir atom", "not_calculated": "The learned potential put this defect's forms, and any routes that it found, over 1 eV above another's."}], "result": {"in the perfect crystal": {"carried_in_r²SCAN_by": "Sc in place of Ir, with one Ir vacancy", "activation_energy_eV": {"r²SCAN": 4.19, "PBEsol": 4.54, "RPBE": 3.91}}, "along [-101]": {"carried_in_r²SCAN_by": "Sc in place of Ir, with one Ir vacancy", "activation_energy_eV": {"r²SCAN": 3.65, "PBEsol": 4.02, "RPBE": 3.42}}, "along [1-21]": {"carried_in_r²SCAN_by": "Sc in place of Ir, with one Ir vacancy", "activation_energy_eV": {"r²SCAN": 3.65, "PBEsol": 4.02, "RPBE": 3.42}}, "segregation_energy_eV_negative_if_bound": {"r²SCAN": -0.01, "PBEsol": -0.04, "RPBE": -0.03}, "easiest_top_over_the_lowest_state_in_the_perfect_crystal_eV": {"r²SCAN": 3.64, "PBEsol": 3.99, "RPBE": 3.39}, "easiest_direction_less_the_perfect_crystal_eV": {"r²SCAN": -0.53, "PBEsol": -0.52, "RPBE": -0.49}, "agreement": "The methods agree on the sign. In r²SCAN, PBEsol and RPBE the activation energy is lower along the interface. They span 0.04 eV, or 8% of the largest.", "with_the_segregation_energy_counted": {"about": "That difference plus the segregation energy is the change in the activation energy of the flux of Sc, while it's dilute and in equilibrium with the perfect crystal. A strongly bound one soon fills its sites, and then gains less.", "easiest_direction_less_the_perfect_crystal_eV": {"r²SCAN": -0.54, "PBEsol": -0.56, "RPBE": -0.52}, "agreement": "The methods agree on the sign. In r²SCAN, PBEsol and RPBE that flux has a lower activation energy along the interface. They span 0.04 eV, or 7% of the largest."}, "log10_rates": {"about": "The common logarithm of (kT/h) exp(−E/kT), per second, with that activation energy as E. The prefactor is assumed, and entropies and correlation are left out, so it may be off by a few powers of ten.", "at_100_C": {"easiest direction": {"r²SCAN": -36.4, "PBEsol": -41.4, "RPBE": -33.3, "spread": 8.1}, "perfect crystal": {"r²SCAN": -43.7, "PBEsol": -48.4, "RPBE": -39.9, "spread": 8.5}}, "at_400_C": {"easiest direction": {"r²SCAN": -14.2, "PBEsol": -17.0, "RPBE": -12.5, "spread": 4.5}, "perfect crystal": {"r²SCAN": -18.2, "PBEsol": -20.8, "RPBE": -16.1, "spread": 4.7}}}}, "structures": {"of": "Sc in place of Ir, with one Ir vacancy, at the interface, relaxed in r²SCAN", "cell_A": [[10.8748, 0.0, 0.0], [-5.4374, 9.4178, 0.0], [5.4374, -3.1393, 22.7769]], "interface_at_z_A": 11.39, "symbols": "N N N N N N N N N N N N N Ti Ti Ti Ti Ti Ti Ti Ti Ti Ti Ti Ti Ti Ir Ir Ir Ir Ir Ir Ir Ir Ir Ir Ir Ir Ir Ir Ir Ir Ti Ti Ti Ti Ti Ti Ti Ti Ti Ti Ti Ti Ti N N N N N N N N N N N N N Ti Ti Ti Ti Ti Ti Ti Ti Ti Ti Ti Ti Ti N N N N N N N N N N N N N Ti Ti Ti Ti Ti Ti Ti Ti Ti Ti Ti Ti Ti Ir Ir Ir Ir Ir Ir Ir Ir Ir Ir Ir Ir Ir Ir Ir Ir Ir Ir Ir Ir Ir Ir Ir Ir Ir Ir Ir Ir Ir Ir Ir Ir Ir Ir Ir Ir Ir Ir Ir Ir Ir Ir Ir Ir Ir Ir Ir Ir Ir Ir Ir Ir Ir Ir Ir Ir Ir Ir Ir Ir Ir Ir Ir Ir Ir Ir Ir Ir Ir Ir Ir Ir Ir Ir Ir Ir Ir Ir Sc", "lowest_form_A": [[10.06, 3.41, 18.51], [12.15, 1.18, 18.54], [2.07, 4.09, 18.52], [14.24, -1.0, 18.51], [4.22, 1.89, 18.58], [4.96, 4.81, 18.58], [-0.0, 6.28, 18.48], [6.3, -0.26, 18.52], [7.12, 2.71, 18.58], [7.94, 5.58, 18.52], [8.32, -2.42, 18.51], [9.21, 0.51, 18.54], [11.26, -1.7, 18.54], [8.82, 2.23, 19.69], [10.87, -0.0, 19.68], [11.68, 2.86, 19.7], [12.95, -2.13, 19.7], [2.96, 0.66, 19.69], [3.66, 3.53, 19.69], [9.62, 5.13, 19.69], [5.07, -1.48, 19.69], [5.98, 1.4, 19.69], [6.66, 4.48, 19.69], [1.62, 5.77, 19.69], [8.0, -0.73, 19.7], [4.53, 6.53, 19.69], [-0.0, 6.28, 21.84], [4.01, -0.76, 21.88], [2.68, 1.65, 21.89], [1.41, 3.98, 21.88], [2.77, 6.32, 21.88], [6.72, -0.77, 21.88], [5.36, 1.6, 22.01], [4.14, 3.97, 22.01], [5.53, 6.27, 21.89], [9.54, -0.8, 21.83], [8.1, 1.49, 21.89], [6.81, 3.85, 22.01], [8.18, 6.21, 21.88], [12.23, -0.75, 21.83], [10.84, 1.55, 21.83], [9.53, 3.86, 21.88], [7.48, 7.2, 12.49], [9.61, 4.92, 12.42], [4.9, -1.38, 12.44], [0.88, 2.87, 12.51], [1.8, 5.86, 12.44], [7.92, -0.67, 12.5], [2.87, 0.75, 12.49], [3.82, 3.64, 12.51], [4.64, 6.55, 12.49], [10.87, -0.01, 12.51], [5.81, 1.48, 12.51], [6.69, 4.29, 12.49], [8.78, 2.12, 12.48], [-1.68, 6.72, 13.57], [0.45, 4.6, 13.57], [1.22, 7.51, 13.58], [2.54, 2.42, 13.69], [3.36, 5.32, 13.67], [9.6, -1.19, 13.65], [4.58, 0.25, 13.67], [5.44, 3.14, 13.71], [6.26, 6.01, 13.67], [12.53, -0.52, 13.65], [7.51, 0.99, 13.68], [8.36, 3.84, 13.66], [10.48, 1.69, 13.65], [7.95, 5.55, 14.83], [10.04, 3.38, 14.84], [-0.0, 6.27, 14.76], [12.14, 1.2, 14.87], [2.09, 4.11, 14.84], [2.92, 7.02, 14.84], [3.33, -0.98, 14.84], [4.18, 1.92, 14.87], [5.01, 4.83, 14.87], [11.28, -1.7, 14.87], [6.26, -0.24, 14.84], [7.11, 2.67, 14.86], [9.2, 0.5, 14.87], [9.62, 5.07, 16.06], [11.72, 2.9, 16.08], [1.66, 5.8, 16.06], [2.93, 0.71, 16.1], [3.76, 3.62, 16.11], [4.58, 6.52, 16.1], [5.01, -1.46, 16.06], [5.86, 1.45, 16.11], [6.69, 4.35, 16.11], [12.96, -2.19, 16.08], [7.94, -0.72, 16.08], [8.79, 2.19, 16.1], [10.87, -0.0, 16.09], [8.36, 3.87, 17.34], [10.47, 1.7, 17.32], [0.42, 4.59, 17.32], [12.55, -0.5, 17.32], [2.51, 2.4, 17.33], [3.33, 5.31, 17.34], [9.2, 6.75, 17.32], [4.61, 0.23, 17.34], [5.44, 3.14, 17.38], [6.26, 6.04, 17.33], [6.68, -1.93, 17.32], [7.54, 0.97, 17.33], [9.6, -1.2, 17.32], [-4.07, 8.65, 1.39], [-0.02, 1.56, 1.39], [-1.4, 3.92, 1.41], [-2.72, 6.32, 1.4], [-1.34, 8.67, 1.4], [2.7, 1.57, 1.37], [1.32, 3.9, 1.4], [0.0, 6.28, 1.45], [1.4, 8.61, 1.4], [5.46, 1.57, 1.36], [4.06, 3.9, 1.36], [2.74, 6.24, 1.41], [4.09, 8.62, 1.39], [8.16, 1.55, 1.37], [6.78, 3.94, 1.37], [5.44, 6.29, 1.37], [-2.71, 7.85, 3.59], [1.36, 0.79, 3.59], [-0.03, 3.14, 3.59], [-1.37, 5.5, 3.62], [0.0, 7.85, 3.62], [4.08, 0.8, 3.6], [2.72, 3.14, 3.6], [1.36, 5.48, 3.62], [2.73, 7.83, 3.61], [6.79, 0.78, 3.6], [5.45, 3.14, 3.57], [4.08, 5.48, 3.6], [5.44, 7.85, 3.59], [9.51, 0.77, 3.59], [8.14, 3.13, 3.6], [6.8, 5.49, 3.6], [-1.35, 7.06, 5.84], [2.72, -0.0, 5.81], [1.35, 2.34, 5.8], [-0.01, 4.72, 5.84], [1.35, 7.05, 5.85], [5.44, -0.01, 5.84], [4.08, 2.34, 5.83], [2.7, 4.68, 5.84], [4.08, 7.06, 5.82], [8.17, -0.0, 5.82], [6.79, 2.36, 5.82], [5.43, 4.7, 5.82], [6.8, 7.08, 5.81], [10.88, 0.0, 5.82], [9.52, 2.36, 5.81], [8.15, 4.72, 5.82], [1.34, 3.92, 8.01], [4.15, -0.81, 8.0], [2.73, 6.24, 8.0], [6.84, -0.77, 8.01], [5.49, 1.57, 8.04], [4.09, 3.92, 8.03], [5.42, 6.26, 8.04], [9.53, -0.8, 8.04], [8.15, 1.59, 8.04], [6.78, 3.94, 8.04], [8.12, 6.3, 8.0], [12.22, -0.79, 8.03], [10.82, 1.56, 8.03], [9.48, 3.93, 7.99], [1.25, 5.51, 10.07], [0.05, 7.75, 10.09], [4.2, 0.75, 10.38], [2.68, 3.12, 10.38], [4.04, 5.45, 10.32], [2.73, 7.78, 10.27], [6.87, 0.78, 10.34], [5.43, 3.14, 10.34], [6.79, 5.56, 10.32], [5.46, 7.86, 10.35], [9.52, 0.76, 10.34], [8.14, 3.21, 10.31], [-1.28, 5.59, 10.05], [-2.66, 7.92, 10.26], [1.31, 0.8, 10.4], [-0.05, 3.16, 10.26], [2.73, 1.54, 8.13]], "top_of_the_easiest_route_A": [[10.06, 3.41, 18.51], [12.15, 1.18, 18.54], [2.07, 4.09, 18.52], [14.24, -1.0, 18.51], [4.22, 1.89, 18.58], [4.96, 4.81, 18.58], [-0.0, 6.28, 18.48], [6.3, -0.26, 18.52], [7.12, 2.71, 18.58], [7.94, 5.58, 18.52], [8.32, -2.42, 18.51], [9.21, 0.51, 18.54], [11.26, -1.7, 18.54], [8.82, 2.23, 19.69], [10.87, -0.0, 19.68], [11.68, 2.86, 19.7], [12.95, -2.13, 19.7], [2.96, 0.66, 19.69], [3.66, 3.53, 19.69], [9.62, 5.13, 19.69], [5.07, -1.48, 19.69], [5.98, 1.4, 19.69], [6.66, 4.48, 19.69], [1.62, 5.77, 19.69], [8.0, -0.73, 19.7], [4.53, 6.53, 19.69], [-0.0, 6.28, 21.84], [4.01, -0.76, 21.88], [2.68, 1.65, 21.89], [1.41, 3.98, 21.88], [2.77, 6.32, 21.88], [6.72, -0.77, 21.88], [5.36, 1.6, 22.01], [4.14, 3.97, 22.01], [5.53, 6.27, 21.89], [9.54, -0.8, 21.83], [8.1, 1.49, 21.89], [6.81, 3.85, 22.01], [8.18, 6.21, 21.88], [12.23, -0.75, 21.83], [10.84, 1.55, 21.83], [9.53, 3.86, 21.88], [7.47, 7.2, 12.51], [9.6, 4.91, 12.5], [4.89, -1.44, 12.48], [0.88, 2.85, 12.54], [1.66, 5.76, 11.72], [7.84, -0.7, 12.54], [2.87, 0.69, 12.48], [3.8, 3.65, 12.5], [4.56, 6.56, 12.58], [10.84, -0.03, 12.51], [5.79, 1.46, 12.5], [6.66, 4.3, 12.47], [8.75, 2.11, 12.48], [-1.7, 6.69, 13.6], [0.43, 4.57, 13.56], [1.19, 7.48, 13.59], [2.54, 2.4, 13.66], [3.31, 5.32, 13.62], [9.55, -1.18, 13.68], [4.57, 0.23, 13.67], [5.41, 3.14, 13.7], [6.23, 6.0, 13.67], [12.52, -0.52, 13.66], [7.48, 0.98, 13.7], [8.33, 3.82, 13.67], [10.45, 1.68, 13.65], [7.93, 5.54, 14.85], [10.01, 3.33, 14.87], [0.01, 6.25, 14.76], [12.13, 1.18, 14.88], [2.08, 4.13, 14.81], [2.86, 6.98, 14.82], [3.33, -1.0, 14.85], [4.16, 1.92, 14.86], [5.03, 4.81, 14.9], [11.26, -1.7, 14.89], [6.22, -0.21, 14.87], [7.09, 2.66, 14.85], [9.18, 0.48, 14.88], [9.62, 5.06, 16.06], [11.71, 2.89, 16.08], [1.65, 5.79, 16.06], [2.92, 0.7, 16.1], [3.74, 3.61, 16.1], [4.56, 6.51, 16.09], [5.01, -1.47, 16.07], [5.84, 1.45, 16.12], [6.68, 4.34, 16.12], [12.95, -2.19, 16.09], [7.92, -0.73, 16.08], [8.77, 2.17, 16.11], [10.86, -0.0, 16.1], [8.36, 3.88, 17.34], [10.47, 1.69, 17.32], [0.42, 4.58, 17.31], [12.54, -0.5, 17.31], [2.5, 2.4, 17.33], [3.32, 5.3, 17.33], [9.2, 6.75, 17.32], [4.6, 0.23, 17.34], [5.43, 3.13, 17.37], [6.25, 6.04, 17.34], [6.68, -1.94, 17.31], [7.54, 0.97, 17.33], [9.6, -1.21, 17.31], [-4.07, 8.66, 1.39], [-0.01, 1.56, 1.38], [-1.39, 3.93, 1.4], [-2.71, 6.33, 1.4], [-1.31, 8.68, 1.42], [2.72, 1.58, 1.38], [1.34, 3.9, 1.4], [0.02, 6.29, 1.44], [1.42, 8.62, 1.4], [5.48, 1.58, 1.37], [4.08, 3.91, 1.36], [2.75, 6.25, 1.4], [4.11, 8.63, 1.38], [8.18, 1.56, 1.37], [6.8, 3.95, 1.37], [5.45, 6.3, 1.37], [-2.69, 7.89, 3.6], [1.39, 0.79, 3.58], [0.01, 3.14, 3.6], [-1.37, 5.52, 3.58], [0.04, 7.87, 3.62], [4.12, 0.82, 3.62], [2.74, 3.15, 3.6], [1.39, 5.49, 3.61], [2.76, 7.84, 3.6], [6.83, 0.79, 3.61], [5.46, 3.16, 3.6], [4.13, 5.5, 3.58], [5.47, 7.86, 3.6], [9.54, 0.79, 3.6], [8.17, 3.15, 3.61], [6.82, 5.51, 3.6], [-1.32, 7.1, 5.78], [2.76, 0.03, 5.82], [1.4, 2.36, 5.81], [0.03, 4.73, 5.78], [1.42, 7.06, 5.8], [5.5, 0.02, 5.83], [4.1, 2.38, 5.85], [2.76, 4.73, 5.81], [4.1, 7.07, 5.84], [8.22, -0.01, 5.83], [6.83, 2.38, 5.83], [5.44, 4.75, 5.84], [6.82, 7.1, 5.82], [10.92, 0.02, 5.82], [9.56, 2.38, 5.82], [8.17, 4.74, 5.81], [-0.04, 6.33, 7.92], [4.17, -0.74, 8.02], [2.79, 1.59, 8.06], [2.2, 5.94, 9.14], [6.92, -0.83, 8.02], [5.5, 1.6, 8.05], [4.11, 3.97, 8.06], [5.48, 6.31, 8.05], [9.59, -0.8, 8.03], [8.2, 1.59, 8.03], [6.79, 3.95, 8.03], [8.19, 6.34, 8.0], [12.3, -0.72, 8.06], [10.87, 1.56, 8.04], [9.47, 3.97, 8.02], [0.31, 7.72, 10.18], [4.26, 0.77, 10.33], [2.67, 3.37, 10.31], [4.36, 5.46, 10.45], [3.02, 7.9, 10.43], [6.96, 0.77, 10.34], [5.5, 3.11, 10.34], [6.98, 5.6, 10.3], [5.63, 7.9, 10.36], [9.63, 0.81, 10.33], [8.19, 3.23, 10.3], [-1.23, 5.56, 10.18], [-2.54, 7.93, 10.32], [1.45, 0.91, 10.36], [-0.07, 3.16, 10.38], [1.29, 3.87, 8.03]]}, "notes_on_the_results": {"doubts": ["For Sc in place of Ir, with one Ir vacancy, at the interface: the host can rebuild around it into a structure that is 0.70 eV lower in r²SCAN, at the relaxations' settings. That was set aside, so its forms here are only metastable, and a route through rebuilt ones might have a lower top."]}, "run_times": ["search for forms and paths on the learned potential PET-MAD, 17 runs (107 to 187 atoms): 2 to 3,246 s each on 8 vCPUs (AMD EPYC, Intel Xeon).", "search for forms and paths on the learned potential PET-MAD, 2 runs (186 to 188 atoms): 6,259 to 13,904 s each on 16 vCPUs (AMD EPYC, Intel Xeon).", "force constants on the learned potential PET-MAD, from which DFT's optimiser starts, 20 runs (186 to 187 atoms): 66 to 339 s each on 8 vCPUs (AMD EPYC, Intel Xeon).", "r²SCAN relaxations of forms, paths and saddles in the DFT code, 22 runs (186 to 187 atoms): 18 to 281 s each on one H100.", "r²SCAN single point, with a search for lower electronic states, in the DFT code, 19 runs (107 to 187 atoms): 40 to 102 s each on one H100.", "PBEsol stresses of the perfect crystal, for its lattice, in the DFT code (1 atoms): 5 s on 16 vCPUs (AMD EPYC).", "PBEsol single point, with a search for lower electronic states, in the DFT code, 8 runs (107 to 187 atoms): 23 to 46 s each on one H100.", "RPBE stresses of the perfect crystal, for its lattice, in the DFT code (1 atoms): 5 s on 16 vCPUs (AMD EPYC).", "RPBE single point, with a search for lower electronic states, in the DFT code, 8 runs (107 to 187 atoms): 23 to 64 s each on one H100.", "r²SCAN single point, with a search for lower electronic states, in the DFT code, 2 runs (108 to 187 atoms): 49 to 126 s each on one H200.", "PBEsol single point, with a search for lower electronic states, in the DFT code, 2 runs (108 to 187 atoms): 20 to 70 s each on one H200.", "RPBE single point, with a search for lower electronic states, in the DFT code, 2 runs (108 to 187 atoms): 27 to 78 s each on one H200.", "r²SCAN relaxations of forms, paths and saddles in the DFT code, 7 runs (107 to 108 atoms): 397 to 956 s each on 8 vCPUs (AMD EPYC 9755)."]}